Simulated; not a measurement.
{"formula": "SrIn4S7", "space_group": "Pmmn", "property": "Bader charges", "method": {"name": "r²SCAN+rVV10, with Bader's analysis of the density", "program": "our DFT code", "known_error": "In our tests on over 100 crystals, our DFT code's and VASP's mean charges of an element differed by 0.01 e in the median, and by about 0.3 e at most, in perchlorates, where our DFT code's match a calculation with all the electrons."}, "notes": ["Sites are numbered by element in the order of the structure's list, and are given only where an element's atoms differ by 0.05 e or more.", "A Bader charge is not an oxidation state: in a salt it's usually smaller, and in an alloy it also counts how the atoms share the space.", "Our own script averages the atoms' charges, and gives any maximum of the density on a bond between two like atoms of a non-metal or metalloid to those atoms.", "The remaining notes are on the crystal's structure and ground state.", "The gap in r²SCAN+rVV10 is typically 20 to 30% too narrow, by our tests."], "values": {"mean_charges_e": {"Sr": 1.63, "In": 1.37, "S": -1.02}, "charges_of_unlike_sites_e": {"S1": -1.03, "S2": -1.01, "S3": -1.05, "S4": -0.98}, "mean_basin_volumes_Å3": {"Sr": 22.2, "In": 17.1, "S": 30.4}}, "structure": {"origin_choice": 2, "cell": {"a": 5.373, "b": 17.058, "c": 6.638}, "sites": [["Sr", "2a", 0.25, 0.25, 0.0813], ["In", "4e", 0.25, 0.5133, 0.8161], ["In", "4e", 0.25, 0.6349, 0.3502], ["S", "2b", 0.25, 0.75, 0.1309], ["S", "4e", 0.25, 0.0006, 0.199], ["S", "4e", 0.25, 0.1248, 0.7136], ["S", "4e", 0.25, 0.6514, 0.7171]], "relaxed_in": "r²SCAN+rVV10", "starting_structure": "a calculated one from the Alexandria database"}, "ground_state": {"method": "r²SCAN+rVV10", "program": "our DFT code", "energy_above_hull_meV_per_atom": 84, "magnetic_order": "none"}, "notes_on_the_results": {"notes": ["The remaining notes are on the crystal's structure and ground state.", "The crystal's relaxation began in space group Pmn2_1 with 24 atoms in the primitive cell, and ended within 0.03 Å of the higher symmetry of space group Pmmn."]}, "run_times": {"this_property": ["Our DFT code, r²SCAN+rVV10 single point with Bader charges (24 atoms, 72 k-points): 29 s on 16 vCPUs (AMD EPYC)."]}}